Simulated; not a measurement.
{"formula": "Ca3Tl", "space_group": "Fm-3m", "property": "electron–phonon coupling and superconductivity", "method": {"name": "An attempt at harmonic phonons and their coupling to the electrons by linear response in PBEsol, with spin–orbit coupling", "program": "dft", "known_error": "In our tests on 11 heavy superconductors it gave 0.4 to 3.4 times the measured transition temperatures, and typically 0.8 times."}, "notes": ["The second relaxation has no spin–orbit coupling.", "It's in PBEsol since we don't run r²SCAN's linear response with spin–orbit coupling.", "The remaining notes are on the crystal's structure and ground state.", "A real form can lie above another if it is made at high pressure or temperature. DFT can also misrank two forms, as r²SCAN puts rutile above anatase, and hcp Co above bcc."], "structure": {"cell": {"a": 8.05}, "sites": [["Ca", "4a", 0, 0, 0], ["Ca", "8c", 0.25, 0.25, 0.25], ["Tl", "4b", 0.5, 0.5, 0.5]], "relaxed_in": "r²SCAN", "starting_structure": "a calculated one from the Materials Project"}, "values": {"electron_phonon_coupling_lambda": null, "superconducting_temperature_K": null}, "ground_state": {"method": "r²SCAN", "program": "dft", "energy_above_hull_meV_per_atom": 150, "magnetic_order": "none"}, "notes_on_the_results": {"notes": ["No value is given. In PBEsol it has an imaginary harmonic phonon, of 3.6i meV at q = (1, 0, 0) in the reciprocal axes of the cell that is given. The crystal may distort, or be held by its atoms' own motion, or the functional may be wrong. A mode this small can also come from too few k-points. Over the two modes of that frequency, Ca has 89% of the atoms' mean square displacement and Tl 11%. Of the mean square motion between Ca and its nearest neighbours (Ca and Tl), 3% is along the bonds and the rest across them. For the linear response, the crystal was first relaxed again in PBEsol, where its volume is 3.7% smaller.", "The remaining notes are on the crystal's structure and ground state.", "Another structure of this formula, one from OQMD in space group P6_3cm, lies 136 meV per atom below the crystal."]}, "run_times": {"this_property": ["PBEsol single point (4 atoms, 4×4×4 k-mesh): 3 s on 4 vCPUs (Intel Xeon).", "PBEsol relaxation, 2 runs (4 atoms, 4 steps): 6 s (7×7×7 k-mesh) and 11 s (12×12×12 k-mesh) on 4 vCPUs (Intel Xeon).", "PBEsol+SOC DFPT electron–phonon coupling with its ground state, Boltzmann resistivity and Eliashberg equations, stopped early after an imaginary phonon (4 atoms, 432 k-points, 16-point q-mesh): 2.8 min on 60 vCPUs (Intel Xeon).", "Together these used 2.8 vCPU-hours."]}}